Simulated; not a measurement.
{"case": "S in place of Si at the interface of Er₃Si₅(0001) on Si(111)", "method": "The results below are calculated by density functional theory, and not measured. Each follows the name of its functional. The learned potential PET-MAD relaxed 221 starting structures. From its lowest, undistorted sites and displacements of the best, r²SCAN in our DFT code (PAW, 500 eV, Gaussian smearing of 0.1 eV) relaxed 23 to 0.02 eV/Å on a shifted 3×2 k-mesh, and gave the listed sites' values on 6×4. The slab has a dipole correction. Its two ends are held, at the distance that PET-MAD's relaxation or else the clean cell gave, unless r²SCAN's stress across it was over 0.3 GPa and so reset that. HSE06, also in our DFT code, ran on the whole cell at r²SCAN's structures. Its value is its difference from r²SCAN on 2×1, added to r²SCAN's. Band edges are the bulk crystal's in the same functional, placed in the cell by the potential at its atoms. For the lower density, only each region's lowest site, and any undistorted rival of a distorted one, were relaxed again by r²SCAN in a wider cell, with spin where they had it and values on 3×3. The meshes leave a change of under about 0.03 eV between the densities unresolved. Er is trivalent, with its 4f shell in the core, and PET-MAD was given Y in its place. A site has spin only where a moment is given. Nothing has spin–orbit coupling.", "check_against_measurements": "This method failed its check against measurements: r²SCAN missed 14 segregation and partition energies at silicides and germanides by 0.46 eV (root mean square), against 0.28 eV for guessing zero, though nearly all of those rest on one study each and about half weren't at equilibrium. Its shifts at the lowest site missed 22 measured changes in the effective barrier, mostly at unknown densities of dopant, by 0.26 eV, against 0.29 eV for guessing no change, and had the right sign for only 11 of the 15 that were 0.1 eV or more. No measurement tested the segregation energy from the semiconductor's interior, which site is lowest, the barriers themselves, or any value in HSE06 or at the lower density.", "numerical_checks": "In 24 cases at contacts, r²SCAN single points in VASP came within 0.08 eV of our DFT code's for one segregation energy each and any shift, and a finer k-mesh moved those by up to 0.04 eV. A longer search found no lower site for that energy but for a form of Se in Si that only a dense sheet can take. A slab thinner by a fifth moved four dopants' energies at one contact by up to 0.07 eV from the semiconductor's interior and 0.13 eV from the metal's.", "limits": "This is one ordered interface at 0 K, with one dopant atom in each cell. It has no steps, dislocations, vacancies, clusters or second phases, which can dominate a real sample, and nothing tests whether so much of the dopant would dissolve.", "interface": "Calculated figures here are r²SCAN's, unless another method is named. Er₃Si₅ (AlB₂ type with ordered vacancies, space group P-62m, with a = 6.52 and c = 4.12 Å before straining) is laid with its (0001) face on Si(111), and its [−1 0 1 0] direction along the semiconductor's [1 0 −1]. The semiconductor has r²SCAN's own lattice, and the contact is strained to fit it, by +2.2% both along that direction and across it. This orientation was picked because it fits a small cell, and needn't be the one in which a real film grows. The Si ends in a plane of 6 Si. The next plane has 6 Er, and the one over it 10 Si. The bonds from the semiconductor to the contact, up to 1.2 times the sum of the covalent radii, are 24 Si–Er of 2.98 to 3.06 Å. The slab has 29 Å of the semiconductor under 14 Å of the contact. The contact's far face is held on the strained crystal's sites, and is bare. Hydrogen closes every bond of the semiconductor's far face. The learned potential PET-MAD searched over where each crystal ends and how the two lie, with single atoms of Er and Si added or removed, and r²SCAN relaxed 4 of its lowest structures. The lowest of those was taken. Short anneals with that potential then found no lower arrangement of the same atoms. Er has its 4f shell in the core, and in that search the learned potential treated it as yttrium. The search may have missed a lower structure, and kept only abrupt ones, so any mixing or further reaction of the two crystals is left out. The structure wasn't compared with a measured one.", "definitions": "The segregation energy is that of the cell with S on the lowest site found at the interface, less that with it on the lowest found in one side's interior, both in place of Si. It is negative where the dopant prefers the interface, which reaches from about 4.5 Å under the boundary to 4.0 Å over it. The boundary is the height at which Si, below, meets Er₃Si₅. The energies in sites count from that lowest site at the interface. Every cell is neutral and has one dopant, so in an interior too the dopants form a sheet. Its carriers can pass to the other side, 1 to 2 nm away, so that reference isn't a bulk crystal's at a set Fermi level. The shift is the doped cell's barrier for electrons less the clean cell's, from the electrostatic potential at the deep atoms of each side, so that it includes any band bending in the first 1 to 2 nm. The barrier for holes changes by as much the other way. A barrier lies between the Fermi level and a band edge of bulk Si, and is negative where the Fermi level is in that band. S was also tried in place of Er or as an interstitial, with DFT only where the potential put that near the lowest. Sites that replace different atoms are compared at the chemical potentials that the crystals Si and Er₃Si₅ set.", "warnings": ["HSE06 had a coarse k-mesh here, on which other contacts' shifts were up to about 0.1 eV off.", "Some of these results are doubtful; see the notes after them."], "dopant_density_in_1e14_per_cm2": 1.3, "segregation_energy_eV": {"from the interior of Si": {"r2SCAN": -2.08, "HSE06": -2.16}, "from the interior of Er₃Si₅": {"r2SCAN": 0.69, "HSE06": 0.62}}, "electron_barrier_shift_eV": {"r2SCAN": -0.02, "HSE06": 0.0}, "lowest_site_at_the_interface": {"relaxed_in": "r2SCAN", "place": "the second atomic layer of Er₃Si₅", "sort": "in place of Si", "height_over_the_boundary_A": 2.9, "neighbours": "4 Er at 2.65 to 2.86 Å and 2 Si at 2.78 to 2.80 Å", "replaces_atom": 130, "moved_off_that_site_A": 0.8}, "partition_energy_eV": {"inside Er₃Si₅ less inside Si": {"r2SCAN": -2.77, "HSE06": -2.78}}, "barriers_eV": {"r2SCAN": {"clean": {"for electrons": 0.1, "for holes": 0.68}, "doped": {"for electrons": 0.08, "for holes": 0.7}}, "HSE06": {"clean": {"for electrons": 0.18, "for holes": 0.97}, "doped": {"for electrons": 0.18, "for holes": 0.97}}}, "at_a_lower_density_in_r2SCAN": {"dopant_density_in_1e14_per_cm2": 0.65, "segregation_energy_eV": {"from the interior of Si": -2.01, "from the interior of Er₃Si₅": 1.18}, "electron_barrier_shift_eV": -0.01, "neighbours_at_the_interface": "4 Er at 2.69 to 2.80 Å"}, "sites": [{"relaxed_in": "r2SCAN", "place": "the interior of Si", "sort": "as an interstitial", "height_over_the_boundary_A": -15.7, "neighbours": "2 Si at 2.10 Å", "counts_as_the_interface": false, "energy_eV": {"r2SCAN": 2.12}}, {"relaxed_in": "r2SCAN", "place": "the interior of Si", "sort": "as an interstitial", "height_over_the_boundary_A": -15.7, "neighbours": "2 Si at 2.10 Å", "counts_as_the_interface": false, "energy_eV": {"r2SCAN": 2.1}}, {"relaxed_in": "r2SCAN", "place": "the interior of Si", "sort": "in place of Si", "height_over_the_boundary_A": -14.5, "neighbours": "4 Si at 2.45 to 2.48 Å", "replaces_atom": 52, "counts_as_the_interface": false, "energy_eV": {"r2SCAN": 2.08, "HSE06": 2.16}, "raises_the_upper_ends_levels_against_the_lowers_by_eV": {"r2SCAN": 0.14}}, {"relaxed_in": "r2SCAN", "place": "the sixth atomic layer of Si", "sort": "in place of Si", "height_over_the_boundary_A": -8.2, "neighbours": "4 Si at 2.45 to 2.47 Å", "replaces_atom": 56, "counts_as_the_interface": false, "energy_eV": {"r2SCAN": 2.05}, "raises_the_upper_ends_levels_against_the_lowers_by_eV": {"r2SCAN": 0.1}}, {"relaxed_in": "r2SCAN", "place": "the third atomic layer of Si", "sort": "in place of Si", "height_over_the_boundary_A": -4.6, "neighbours": "3 Si at 2.33 to 2.36 Å", "replaces_atom": 104, "counts_as_the_interface": true, "energy_eV": {"r2SCAN": 1.87, "HSE06": 1.91}, "electron_barrier_shift_eV": {"r2SCAN": -0.07, "HSE06": -0.11}}, {"relaxed_in": "r2SCAN", "place": "the first atomic layer of Si", "sort": "in place of Si", "height_over_the_boundary_A": -0.9, "neighbours": "2 Si at 2.40 to 2.44 Å and 3 Er at 2.86 to 3.00 Å", "replaces_atom": 110, "counts_as_the_interface": true, "energy_eV": {"r2SCAN": 0.9}, "electron_barrier_shift_eV": {"r2SCAN": -0.04}}, {"relaxed_in": "r2SCAN", "place": "the second atomic layer of Er₃Si₅", "sort": "in place of Si", "height_over_the_boundary_A": 2.8, "neighbours": "4 Er at 2.63 to 2.97 Å and 2 Si at 2.82 to 2.83 Å", "replaces_atom": 132, "moved_off_that_site_A": 0.9, "counts_as_the_interface": true, "energy_eV": {"r2SCAN": 0.07, "HSE06": -0.01}, "electron_barrier_shift_eV": {"r2SCAN": -0.05, "HSE06": -0.05}}, {"relaxed_in": "r2SCAN", "place": "the second atomic layer of Er₃Si₅", "sort": "in place of Si", "height_over_the_boundary_A": 2.9, "neighbours": "4 Er at 2.65 to 2.86 Å and 2 Si at 2.78 to 2.80 Å", "replaces_atom": 130, "moved_off_that_site_A": 0.8, "counts_as_the_interface": true, "energy_eV": {"r2SCAN": 0.0, "HSE06": 0.0}, "electron_barrier_shift_eV": {"r2SCAN": -0.02, "HSE06": 0.0}}, {"relaxed_in": "r2SCAN", "place": "the interior of Er₃Si₅", "sort": "in place of Si", "height_over_the_boundary_A": 7.1, "neighbours": "1 Si at 2.50 Å and 6 Er at 2.82 to 3.03 Å", "replaces_atom": 152, "largest_move_of_another_atom_A": 1.6, "counts_as_the_interface": false, "energy_eV": {"r2SCAN": -0.69, "HSE06": -0.62}}], "change_in_an_electrons_potential_energy": {"about": "In r²SCAN, with the dopant on that lowest site: the median over the other atoms in slices of 4 Å, against the deep atoms of Si.", "height_over_the_boundary_A": [-30, -27, -23, -18, -14, -10, -6, -1, 2, 6, 10, 14], "eV": [0.0, 0.0, 0.0, 0.0, 0.0, 0.0, -0.01, -0.01, 0.11, 0.09, 0.03, 0.01]}, "structures": {"about": "Cartesian positions in Å, both relaxed in r²SCAN. The doped one has the lowest site at the interface, and began from PET-MAD's relaxed structure. Atoms count from 1.", "cell": [[0.0, 6.6678, 0.0], [-11.5489, 0.0, 0.0], [0.0, 0.0, 59.832]], "boundary_z": 38.17, "held_atoms": [1, 2, 8, 9, 15, 16, 22, 23, 29, 30, 36, 37, 43, 44, 45, 46, 47, 48, 162, 163, 164, 165, 166, 167, 168, 169, 183, 184, 185, 186, 187, 188, 189, 190], "clean": ["Si -1.924 3.334 7.995", "Si 0.001 4.446 8.755", "Si 0.000 4.446 11.109", "Si -9.624 5.557 11.896", "Si -9.624 5.557 14.252", "Si -7.699 0.000 15.038", "Si -7.699 0.000 17.395", "Si -3.849 0.000 7.995", "Si -1.924 1.112 8.755", "Si -1.924 1.112 11.109", "Si 0.000 2.223 11.896", "Si 0.000 2.223 14.252", "Si -9.624 3.334 15.038", "Si -9.624 3.333 17.395", "Si -9.623 3.334 7.995", "Si -7.699 4.446 8.755", "Si -7.699 4.446 11.109", "Si -5.774 5.557 11.896", "Si -5.774 5.557 14.252", "Si -3.849 0.000 15.038", "Si -3.849 0.000 17.395", "Si 0.001 0.000 7.995", "Si -9.623 1.112 8.755", "Si -9.624 1.112 11.109", "Si -7.699 2.223 11.896", "Si -7.699 2.223 14.252", "Si -5.774 3.334 15.038", "Si -5.774 3.333 17.395", "Si -5.774 3.334 7.995", "Si -3.849 4.446 8.755", "Si -3.849 4.446 11.109", "Si -1.924 5.557 11.896", "Si -1.924 5.557 14.252", "Si 0.000 0.000 15.038", "Si 0.000 0.000 17.395", "Si -7.699 0.000 7.995", "Si -5.774 1.112 8.755", "Si -5.774 1.112 11.109", "Si -3.849 2.223 11.896", "Si -3.849 2.223 14.252", "Si -1.925 3.334 15.038", "Si -1.925 3.333 17.395", "H -1.925 3.335 6.500", "H -3.849 0.000 6.500", "H -9.623 3.334 6.500", "H 0.000 0.001 6.500", "H -5.774 3.334 6.500", "H -7.699 0.000 6.500", "Si -5.774 1.110 18.181", "Si -5.774 1.111 20.538", "Si -3.850 2.221 21.324", "Si -3.850 2.221 23.681", "Si -1.925 3.332 24.467", "Si -1.925 3.333 26.825", "Si 0.000 4.443 27.610", "Si 0.000 4.443 29.968", "Si -9.625 5.554 30.754", "Si -7.699 4.444 18.181", "Si -7.699 4.444 20.538", "Si -5.774 5.555 21.324", "Si -5.775 5.555 23.681", "Si -3.850 -0.002 24.467", "Si -3.850 -0.002 26.825", "Si -1.925 1.110 27.611", "Si -1.925 1.110 29.968", "Si 0.000 2.220 30.754", "Si -1.925 1.111 18.181", "Si -1.925 1.111 20.538", "Si 0.000 2.221 21.324", "Si 0.000 2.221 23.682", "Si -9.624 3.332 24.467", "Si -9.624 3.332 26.825", "Si -7.700 4.444 27.610", "Si -7.700 4.444 29.968", "Si -5.775 5.554 30.754", "Si -3.850 4.444 18.181", "Si -3.850 4.444 20.538", "Si -1.925 5.555 21.324", "Si -1.925 5.555 23.681", "Si 0.000 -0.002 24.467", "Si 0.000 -0.002 26.825", "Si -9.624 1.109 27.611", "Si -9.624 1.109 29.968", "Si -7.700 2.221 30.752", "Si -9.624 1.110 18.181", "Si -9.624 1.111 20.538", "Si -7.699 2.221 21.324", "Si -7.699 2.221 23.681", "Si -5.775 3.332 24.467", "Si -5.775 3.332 26.825", "Si -3.850 4.443 27.610", "Si -3.850 4.443 29.968", "Si -1.925 5.554 30.752", "Si 0.000 4.444 18.181", "Si 0.000 4.444 20.538", "Si -9.624 5.555 21.324", "Si -9.624 5.555 23.682", "Si -7.699 -0.001 24.467", "Si -7.699 -0.001 26.825", "Si -5.775 1.109 27.611", "Si -5.775 1.109 29.968", "Si -3.850 2.220 30.754", "Si -9.625 5.554 33.113", "Si -7.700 -0.002 33.888", "Si -7.700 0.003 36.228", "Si -5.781 1.114 37.136", "Si 0.000 2.220 33.113", "Si -9.624 3.330 33.888", "Si -9.623 3.334 36.231", "Si -7.700 4.441 37.131", "Si -5.775 5.554 33.113", "Si -3.849 6.664 33.888", "Si -3.849 6.668 36.231", "Si -1.926 1.107 37.131", "Si -7.700 2.220 33.110", "Si -5.776 3.330 33.888", "Si -5.777 3.334 36.231", "Si -3.844 4.448 37.136", "Si -1.925 5.554 33.110", "Si -0.002 6.664 33.888", "Si -0.002 6.668 36.231", "Si -9.619 1.114 37.136", "Si -3.850 2.220 33.113", "Si -1.925 3.332 33.888", "Si -1.926 3.336 36.228", "Si -0.007 4.448 37.136", "Er -11.511 0.023 39.209", "Er -3.890 0.024 39.209", "Er -1.926 3.289 39.208", "Si -9.347 1.273 41.216", "Si -6.054 1.273 41.216", "Si -1.926 0.789 41.214", "Si -3.851 2.220 41.129", "Si -0.001 2.220 41.129", "Er -11.434 0.065 43.206", "Er -3.966 0.065 43.206", "Er -1.926 3.200 43.209", "Er -5.736 3.358 39.209", "Er -9.664 3.357 39.209", "Er -7.700 6.623 39.208", "Si -3.572 4.607 41.216", "Si -0.280 4.607 41.216", "Si -7.700 4.123 41.214", "Si -9.625 5.554 41.129", "Si -5.775 5.554 41.129", "Er -5.660 3.399 43.206", "Er -9.741 3.399 43.206", "Er -7.700 6.534 43.209", "Si -9.352 1.268 45.236", "Si -6.048 1.268 45.236", "Si -1.926 0.802 45.242", "Si -3.853 2.220 45.224", "Si 0.001 2.220 45.224", "Er -11.441 0.059 47.251", "Er -3.960 0.059 47.251", "Er -1.926 3.209 47.247", "Si -9.345 1.273 49.281", "Si -6.056 1.273 49.281", "Si -1.926 0.784 49.284", "Si -3.853 2.217 49.299", "Si 0.000 2.217 49.299", "Er -11.448 0.056 51.309", "Er -3.954 0.056 51.309", "Er -1.926 3.212 51.309", "Si -9.344 1.270 53.332", "Si -6.057 1.270 53.332", "Si -1.926 0.783 53.332", "Si -3.851 2.219 53.332", "Si -0.002 2.219 53.332", "Si -3.578 4.602 45.236", "Si -0.274 4.602 45.236", "Si -7.701 4.136 45.242", "Si -9.627 5.554 45.224", "Si -5.773 5.553 45.224", "Er -5.667 3.393 47.251", "Er -9.734 3.393 47.251", "Er -7.701 6.543 47.247", "Si -3.571 4.607 49.281", "Si -0.282 4.607 49.281", "Si -7.701 4.118 49.284", "Si -9.627 5.551 49.299", "Si -5.774 5.551 49.299", "Er -5.673 3.390 51.309", "Er -9.728 3.390 51.309", "Er -7.701 6.546 51.309", "Si -3.570 4.604 53.332", "Si -0.283 4.604 53.332", "Si -7.701 4.117 53.332", "Si -9.626 5.553 53.332", "Si -5.776 5.553 53.332"], "doped": ["Si -1.924 3.334 8.039", "Si 0.001 4.446 8.798", "Si 0.001 4.447 11.152", "Si -9.624 5.557 11.939", "Si -9.624 5.558 14.295", "Si -7.699 0.001 15.081", "Si -7.699 0.001 17.438", "Si -3.849 0.000 8.039", "Si -1.924 1.112 8.798", "Si -1.924 1.113 11.152", "Si 0.001 2.224 11.939", "Si 0.000 2.224 14.295", "Si -9.624 3.335 15.081", "Si -9.624 3.335 17.438", "Si -9.623 3.334 8.039", "Si -7.699 4.446 8.798", "Si -7.699 4.446 11.152", "Si -5.774 5.558 11.939", "Si -5.774 5.558 14.295", "Si -3.849 0.001 15.081", "Si -3.850 0.001 17.438", "Si 0.001 0.000 8.039", "Si -9.623 1.112 8.798", "Si -9.623 1.113 11.152", "Si -7.699 2.224 11.939", "Si -7.699 2.224 14.295", "Si -5.774 3.335 15.081", "Si -5.774 3.335 17.437", "Si -5.774 3.334 8.039", "Si -3.849 4.446 8.799", "Si -3.849 4.447 11.153", "Si -1.924 5.558 11.939", "Si -1.924 5.558 14.295", "Si 0.000 0.001 15.081", "Si 0.000 0.001 17.438", "Si -7.699 0.000 8.039", "Si -5.774 1.112 8.798", "Si -5.774 1.113 11.152", "Si -3.849 2.223 11.939", "Si -3.849 2.224 14.295", "Si -1.924 3.335 15.081", "Si -1.925 3.335 17.437", "H -1.924 3.335 6.544", "H -3.849 0.000 6.544", "H -9.623 3.334 6.544", "H 0.000 0.001 6.544", "H -5.774 3.334 6.544", "H -7.699 0.000 6.544", "Si -5.774 1.112 18.223", "Si -5.775 1.112 20.580", "Si -3.850 2.223 21.366", "Si -3.850 2.223 23.723", "Si -1.926 3.335 24.509", "Si -1.926 3.335 26.866", "Si -0.001 4.446 27.652", "Si -0.001 4.446 30.009", "Si -9.624 5.554 30.794", "Si -7.699 4.446 18.223", "Si -7.700 4.446 20.580", "Si -5.775 5.557 21.366", "Si -5.775 5.557 23.723", "Si -3.850 0.000 24.508", "Si -3.850 0.001 26.865", "Si -1.926 1.112 27.651", "Si -1.926 1.113 30.008", "Si -0.001 2.222 30.792", "Si -1.925 1.112 18.223", "Si -1.925 1.112 20.580", "Si 0.000 2.223 21.366", "Si -0.001 2.223 23.723", "Si -9.625 3.334 24.509", "Si -9.625 3.334 26.866", "Si -7.700 4.445 27.650", "Si -7.701 4.445 30.007", "Si -5.778 5.558 30.794", "Si -3.850 4.446 18.223", "Si -3.850 4.446 20.580", "Si -1.925 5.557 21.365", "Si -1.925 5.557 23.722", "Si -0.001 0.000 24.508", "Si -0.001 0.000 26.865", "Si -9.625 1.111 27.651", "Si -9.625 1.110 30.008", "Si -7.701 2.221 30.791", "Si -9.624 1.112 18.223", "Si -9.624 1.112 20.581", "Si -7.699 2.223 21.366", "Si -7.700 2.224 23.723", "Si -5.775 3.335 24.509", "Si -5.775 3.335 26.866", "Si -3.850 4.447 27.653", "Si -3.851 4.448 30.011", "Si -1.925 5.559 30.796", "Si 0.000 4.446 18.223", "Si 0.000 4.446 20.580", "Si -9.624 5.557 21.366", "Si -9.625 5.557 23.723", "Si -7.700 0.000 24.508", "Si -7.701 0.000 26.865", "Si -5.776 1.111 27.649", "Si -5.776 1.111 30.005", "Si -3.853 2.223 30.791", "Si -9.623 5.552 33.153", "Si -7.705 0.001 33.936", "Si -7.714 0.007 36.285", "Si -5.790 1.122 37.172", "Si -0.001 2.223 33.150", "Si -9.623 3.328 33.930", "Si -9.622 3.326 36.276", "Si -7.702 4.446 37.173", "Si -5.781 5.558 33.152", "Si -3.856 6.669 33.927", "Si -3.865 6.662 36.267", "Si -1.933 1.098 37.155", "Si -7.702 2.220 33.148", "Si -5.780 3.335 33.925", "Si -5.780 3.338 36.269", "Si -3.849 4.444 37.191", "Si -1.926 5.560 33.155", "Si 0.005 6.669 33.929", "Si 0.004 6.669 36.272", "Si -9.626 1.116 37.223", "Si -3.856 2.224 33.148", "Si -1.929 3.334 33.918", "Si -1.935 3.330 36.257", "Si -0.007 4.435 37.148", "Er -11.589 -0.056 39.239", "Er -3.876 0.062 39.237", "Er -1.889 3.248 39.235", "S -8.602 1.734 41.098", "Si -5.846 1.287 41.258", "Si -1.939 0.779 41.247", "Si -3.760 2.278 41.149", "Si 0.015 2.107 41.178", "Er -11.472 0.003 43.237", "Er -3.939 0.100 43.232", "Er -1.912 3.189 43.240", "Er -5.717 3.398 39.276", "Er -9.672 3.376 39.310", "Er -7.664 6.648 39.312", "Si -3.474 4.657 41.233", "Si -0.246 4.489 41.234", "Si -7.654 4.346 41.242", "Si -9.683 5.611 41.194", "Si -5.685 5.613 41.157", "Er -5.629 3.450 43.200", "Er -9.715 3.330 43.146", "Er -7.702 6.617 43.140", "Si -9.367 1.239 45.172", "Si -6.067 1.300 45.238", "Si -1.928 0.806 45.255", "Si -3.860 2.230 45.242", "Si 0.001 2.216 45.233", "Er -11.424 0.054 47.246", "Er -3.974 0.067 47.256", "Er -1.922 3.206 47.256", "Si -9.347 1.270 49.272", "Si -6.059 1.278 49.282", "Si -1.925 0.774 49.280", "Si -3.853 2.215 49.304", "Si 0.001 2.211 49.301", "Er -11.448 0.056 51.309", "Er -3.954 0.056 51.309", "Er -1.926 3.212 51.309", "Si -9.344 1.270 53.332", "Si -6.057 1.270 53.332", "Si -1.926 0.783 53.332", "Si -3.851 2.219 53.332", "Si -0.001 2.219 53.332", "Si -3.591 4.611 45.253", "Si -0.259 4.584 45.245", "Si -7.683 4.098 45.232", "Si -9.605 5.516 45.204", "Si -5.790 5.577 45.212", "Er -5.665 3.405 47.261", "Er -9.720 3.382 47.245", "Er -7.706 6.546 47.238", "Si -3.575 4.607 49.286", "Si -0.272 4.601 49.278", "Si -7.698 4.115 49.286", "Si -9.622 5.546 49.302", "Si -5.776 5.556 49.299", "Er -5.673 3.390 51.309", "Er -9.728 3.390 51.309", "Er -7.701 6.546 51.309", "Si -3.570 4.604 53.332", "Si -0.283 4.604 53.332", "Si -7.701 4.117 53.332", "Si -9.626 5.553 53.332", "Si -5.776 5.553 53.332"]}, "notes_on_the_results": {"warnings": ["On some of the other sites r²SCAN's Fermi level reaches a band edge, which limits their shifts.", "In r²SCAN S lies lower inside Er₃Si₅ than on any site that was found at the interface.", "In r²SCAN the segregation energy from Er₃Si₅ changes by +0.49 eV at the lower density, so the main value isn't a lone dopant's.", "4 of the relaxed structures had rearranged the cell in a way that also lowers the clean one, and were set aside. So the clean structure isn't the lowest of its composition."]}, "run_times": ["r²SCAN relaxation in our DFT code, 34 runs (190 to 191 atoms): 160 to 433 s each on 16 vCPUs (AMD EPYC).", "search of the dopant's sites with the learned potential PET-MAD (190 atoms): 522 s on 16 vCPUs (AMD EPYC).", "r²SCAN single point in our DFT code, 21 runs (2 to 191 atoms): 3 to 576 s each on 16 vCPUs (AMD EPYC, Intel Xeon).", "r²SCAN single point in our DFT code (190 atoms): 2,915 s on 16 vCPUs (AMD EPYC).", "HSE06 single point in our DFT code, 6 runs (190 atoms): 978 to 2,774 s each on 60 vCPUs (AMD EPYC, Intel Xeon).", "run in our DFT code that needed a larger machine, 3 runs (190 atoms): 5 s each on 16 vCPUs (AMD EPYC).", "HSE06 single point in our DFT code, 3 runs (190 atoms): 1,380 to 1,902 s each on 32 vCPUs (AMD EPYC).", "r²SCAN relaxation in our DFT code, 5 runs (380 atoms): 301 to 695 s each on 32 vCPUs (AMD EPYC).", "r²SCAN single point in our DFT code, 5 runs (380 atoms): 301 to 530 s each on 32 vCPUs (AMD EPYC).", "r²SCAN band edges of a bulk crystal in our DFT code, 2 runs (2 atoms): 5 s each on 16 vCPUs (AMD EPYC).", "HSE06 band edges of a bulk crystal in our DFT code (2 atoms): 7 s on 16 vCPUs (AMD EPYC)."]}